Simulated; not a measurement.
{"formula": "Y2Pd3Al9", "space_group": "C2/c", "property": "electric field gradients and quadrupole couplings", "method": {"name": "r²SCAN", "program": "our DFT code", "known_error": "In our tests on 74 crystals, 83 quadrupole couplings of various elements lay typically 10% from the measured ones, and within 25% four times in five, though small ones can be far off."}, "notes": ["The gradients are for atoms at rest. Vzz is the tensor's principal value of largest size. A coupling is the size of eQVzz/h, for the isotope's tabulated quadrupole moment Q (Stone, IAEA, INDC(NDS)-0833, 2021). A site's number counts its element's sites in the structure's order."], "caution": "Some of these results are doubtful; see the notes after them.", "structure": {"cell": {"a": 13.266, "b": 7.615, "c": 10.386, "beta": 115.05}, "sites": [["Y", "8f", 0.1696, 0.0841, 0.2499], ["Pd", "4c", 0.25, 0.25, 0], ["Pd", "8f", 0.0859, 0.2415, 0.5002], ["Al", "4e", 0, 0.373, 0.25], ["Al", "8f", 0.0585, 0.0841, 0.9246], ["Al", "8f", 0.1028, 0.3162, 0.7477], ["Al", "8f", 0.1014, 0.4154, 0.0551], ["Al", "8f", 0.2245, 0.4174, 0.4274]], "relaxed_in": "r²SCAN", "starting_structure": "a calculated one from the Alexandria database"}, "values": {"sites": {"Y": {"Vzz_1e21_V_per_m2": -0.96, "asymmetry": 0.49}, "Pd1": {"Vzz_1e21_V_per_m2": 1.03, "asymmetry": 0.96, "isotope": "105Pd", "quadrupole_coupling_size_MHz": 16.5, "highest_NQR_line_MHz": 4.38}, "Pd2": {"Vzz_1e21_V_per_m2": 1.54, "asymmetry": 0.8, "isotope": "105Pd", "quadrupole_coupling_size_MHz": 24.5, "highest_NQR_line_MHz": 6.69}, "Al1": {"Vzz_1e21_V_per_m2": 1.09, "asymmetry": 0.82, "Vzz_axis": "at 82° to its shortest bond (to Pd)", "isotope": "27Al", "quadrupole_coupling_size_MHz": 3.87, "highest_NQR_line_MHz": 1.06}, "Al2": {"Vzz_1e21_V_per_m2": 1.23, "asymmetry": 0.07, "Vzz_axis": "at 70° to its shortest bond (to Pd)", "isotope": "27Al", "quadrupole_coupling_size_MHz": 4.37, "highest_NQR_line_MHz": 1.31}, "Al3": {"Vzz_1e21_V_per_m2": 0.94, "asymmetry": 0.9, "Vzz_axis": "at 88° to its shortest bond (to Pd)", "isotope": "27Al", "quadrupole_coupling_size_MHz": 3.33, "highest_NQR_line_MHz": 0.896}, "Al4": {"Vzz_1e21_V_per_m2": 3.12, "asymmetry": 0.01, "Vzz_axis": "at 74° to its shortest bond (to Pd)", "isotope": "27Al", "quadrupole_coupling_size_MHz": 11.1, "highest_NQR_line_MHz": 3.32}, "Al5": {"Vzz_1e21_V_per_m2": 1.09, "asymmetry": 0.19, "Vzz_axis": "at 63° to its shortest bond (to Pd)", "isotope": "27Al", "quadrupole_coupling_size_MHz": 3.86, "highest_NQR_line_MHz": 1.15}}}, "ground_state": {"method": "r²SCAN", "program": "our DFT code", "energy_above_hull_meV_per_atom": 15, "magnetic_order": "none"}, "notes_on_the_results": {"notes": ["By Löwdin's projections, Al1's p orbital along the axis of Vzz holds 0.67 electrons, and the two across it 0.76 each on average; Al2's p orbital along the axis of Vzz holds 0.70 electrons, and the two across it 0.78 each on average; Al4's p orbital along the axis of Vzz holds 0.60 electrons, and the two across it 0.80 each on average. These counts move charge from anions to cations, so they compare only between sites with like neighbours, and to about 0.03 electron. In our tests an imbalance of under 0.2 electron followed the gradient poorly.", "The gradient at Pd1 and Pd2 is what is left of large parts that cancel. In our repeats of gradients over 0.3 × 10²¹ V/m² that passed our other checks, our DFT code's and VASP's sizes differed by over a quarter at 3 of 36 sites of Pd and 12 of 55 of Pt.", "At Y, Pd1 and Pd2, a coarser mesh of k-points may change the gradient by up to a quarter, or by 0.04 × 10²¹ V/m² where it is small.", "Where the asymmetry is near 1, Vzz's sign and axis say little."]}, "run_times": {"this_property": ["Our DFT code, r²SCAN single point with electric field gradients, 2 runs (28 atoms): 14 s (144 k-points) and 28 s (240 k-points) on 16 vCPUs (AMD EPYC).", "Our DFT code, r²SCAN single point (28 atoms, 200 k-points, spin-polarised): 2.3 min on 16 vCPUs (AMD EPYC).", "Together these used 47 vCPU-minutes."]}}